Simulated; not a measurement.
{"formula": "V3SI3Br4", "space_group": "Cm", "property": "refractive index and optical absorption", "method": {"name": "r²SCAN+U+rVV10 by independent particles, moved to HSE06's gap, without excitons, local fields, phonons or spin–orbit coupling", "program": "dft", "known_error": "We have no test on magnets, and in our tests on 54 other crystals with direct gaps over 1.2 eV, it missed the refractive index measured below the gap by 3% on average."}, "notes": ["Spin–orbit coupling, which is left out, narrows the band gap by an estimated 0.15 eV, and may move the onsets by as much.", "HSE06 can hold up moments and open a false gap in a compound that is really a metal, as many with one d electron or a mixed valence are.", "The onsets share the error of HSE06's gap. In our tests on 44 magnetic insulators of 3d metals, HSE06 missed the measured gap, mostly an edge of absorption, by 0.7 eV on average, and was usually too wide.", "Coordinates of k are in the reciprocal axes of the conventional cell.", "The remaining notes are on the crystal's structure and ground state.", "In our tests on five chlorides and bromides, the gap in r²SCAN with a U was up to 1.5 eV too narrow.", "With spin–orbit coupling a gap in r²SCAN+U+rVV10 is usually too narrow, so it needn't be nearer the real one than the gap without.", "r²SCAN+U+rVV10 can choose the wrong magnetic order, or give one to a crystal that really has none.", "With a U, an order of the d orbitals can distort a crystal far more than it really does."], "caution": "Some of these results are doubtful; see the notes after them.", "structure": {"cell": {"a": 13.125, "b": 7.498, "c": 6.348, "beta": 90.29}, "sites": [["V", "2a", 0, 0, 0], ["V", "4b", 0.2369, 0.2327, 0.9972], ["S", "2a", 0.1591, 0, 0.8037], ["I", "2a", 0.6593, 0, 0.7434], ["I", "4b", 0.409, 0.2496, 0.7478], ["Br", "2a", 0.3221, 0, 0.235], ["Br", "2a", 0.8245, 0, 0.2213], ["Br", "4b", 0.0784, 0.2415, 0.2316]], "relaxed_in": "r²SCAN+U+rVV10 (U = 1 eV on V)", "starting_structure": "a calculated one, made by putting other elements into a structure from the Materials Project or the Crystallography Open Database and relaxing it with the learned potential PET-OMat"}, "values": {"refractive_index_at_long_wavelengths": 2.51, "electronic_permittivity": 6.31, "refractive_index_at_589_nm": 2.31, "refractive_index_at_589_nm_by_polarisation": {"along b": 2.26, "at 38° from c": 2.2, "at 38° from a": 2.46}, "birefringence_at_long_wavelengths": 0.353, "birefringence_at_589_nm": 0.259, "abbe_number": null, "onset_of_direct_absorption_at_1_per_μm_eV": 1.49, "onset_above_band_gap_eV": 0.07, "onset_of_direct_absorption_at_10_per_μm_eV": 1.61, "direct_absorption_at_589_nm_per_μm": 11, "efficiency_of_an_ideal_solar_cell_0.5_μm_thick_by_direct_absorption_percent": 30.1}, "ground_state": {"method": "r²SCAN+U+rVV10", "program": "dft", "energy_above_hull_meV_per_atom": 55, "magnetic_order": "ferromagnetic"}, "notes_on_the_results": {"notes": ["Every transition is moved up by 0.75 eV, which makes the least direct gap 1.48 eV, as in HSE06. The band gap in HSE06 is 1.41 eV, and without phonons nothing is absorbed between the two.", "The transition across r²SCAN+U+rVV10's least direct gap, at a point near k = (0.06, 0.03, 0.47), is weak: its Kane energy 2|p|²/m is 0.05 eV, as a mean over polarisations. That is summed over the 2 transitions within about 0.03 eV of the lowest. The first transition at that point whose mean Kane energy is 1 eV or more lies 2.84 eV higher.", "The polarisations' onsets lie close together: their spread, from where one reaches 1 per μm to where all do, is 0.04 eV.", "Up to 8 eV, the mean ε₂, smoothed by 0.1 eV, has peaks of 5.1 at 1.7 eV, 3.9 at 3.4 eV and 5.4 at 5.1 eV.", "Light of 589 nm lies above the direct gap, so the index there is the real part of a complex one, which we haven't tested and which can change fast with the wavelength. The mean index rises by 0.1660 from 656 to 486 nm, for an Abbe number of 7.9, which doesn't count, since the crystal absorbs at or near those wavelengths.", "Sunlight (AM1.5G) offers 32.3 mA/cm² above the band gap of 1.41 eV, of which a film 500 nm thick on a mirror, with no reflection at its front, absorbs 29.4 by direct transitions. With only the radiative loss of a perfect absorber with that gap, a film's efficiency would be 30.1%. That is as uncertain as the absorption near the edge.", "The shift exceeds the gap that it corrects, so the strength of the absorption near the edge is uncertain. Where that absorption is strong, the index is uncertain too, even at long wavelengths. In a magnet one shift for all transitions is crude, and those within an ion's own shell, which colour many such crystals, are missing. Local fields would lower the index and the absorption most for light polarised perpendicular to its layers. In our tests on four layered semiconductors, that index less the one within the layers was 0.2 to 0.6 too high, so a large birefringence may be half the real one, and a small one many times too small or of the wrong sign. If p, d or f levels of I form a band edge, spin–orbit coupling mixes them, which can brighten a weak or forbidden transition, though not one that parity forbids.", "The remaining notes are on the crystal's structure and ground state.", "The crystal's relaxation began in space group P3m1 with 11 atoms in the primitive cell, and didn't keep that symmetry."]}, "run_times": {"this_property": ["HSE06 single point with band energies (11 atoms, 30 k-points, bands at 6 k-points, spin-polarised): 90 s on 16 vCPUs (Intel Xeon).", "r²SCAN+U+rVV10 single point with independent-particle optics (11 atoms, 120 k-points, 60-point k-mesh for the optics, 136 bands, k·p interpolation between the k-points, spin-polarised): 1.8 min on 16 vCPUs (Intel Xeon).", "r²SCAN+U+rVV10 single point with independent-particle optics (11 atoms, 120 k-points, 1 k-point for the optics, 33 empty bands, spin-polarised): 1.9 min on 16 vCPUs (Intel Xeon).", "Together these used 84 vCPU-minutes."]}}